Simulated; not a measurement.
{"material": "amorphous BGaO₃ on GaN", "family": "amorphous insulators on GaN and silicon carbide", "design": {"channel": "GaN", "host": "B", "guest": "Ga", "share": 0.5, "nitrogen": 0}, "what": "one periodic stack of amorphous BGaO₃ and GaN(0001), with two interfaces", "formula": "Ga147B27H18N120O90", "method": "Quenched from the melt with the learned potential PET-MAD, and partly relaxed in r²SCAN with the channel's inner planes held. The barriers use this stack's line-up, HSE06 edges for the channel, and dielectric-dependent PBE0 edges for the vibrating glass. The channel is two mirrored halves, whose backs are capped with hydrogen and face each other across a gap.", "check_against_measurements": {"summary": "Barriers for holes were compared with 18 photoemission values from three groups, mostly of simple oxides on GaN. A change of insulator within one group's values was 0.63 eV off, against 1.03 eV for predicting no change, but among the metal oxides alone it was hardly better than predicting no change. Barriers for electrons failed the same check (1.6 eV off, no better than no change), and oxynitrides, the interface's own dipole and the other properties are unchecked.", "properties": {"barrier for holes": {"bar": "missed, with an error in a change of 0.63 eV, where 0.5 was allowed and predicting no change gives 1.03", "least_change_taken_as_resolved": "0.65 eV"}}, "failed": {"barrier for electrons": "an error in a change of 1.63 eV, against a bar of 0.50 and 1.60 for predicting no change"}}, "known_limit": "Against 12 measured cases on GaN and SiC, ten of this method's conduction edges were within about 0.8 eV, as often high as low. MgO's was about 3 eV too low, and that of an oxide of Al and Ti 1.5 eV too high. So a change in the barrier for electrons between insulators was no better than predicting none.", "caveats": ["By our own rule, a cell is partly crystallised if its cations' strongest Bragg peak is over half a perfect crystal's. Glassy ones have 0.15 to 0.4 of it, and some lie between.", "The hybrid's gaps of these glasses can miss those of real films by about 2 eV either way. Silica's is 9.9 eV against a measured 8.9 (Afanas'ev and Stesmans, 2000), and MgO's barriers on GaN are 2.3 eV for holes and 0.1 for electrons, against a measured 1.2 and 2.8 (Supardan and colleagues, 2019)."], "against_photoemission": "This very pair wasn't compared. In the check's Ga₂O₃ on GaN, the insulator's conduction edge over the channel's valence edge is 0.38 eV below one group's measured value, and the barrier for holes is within 0.1 eV of one group's measured value. This design may miss by another amount.", "quench_ps": 14.4, "partly_crystallised": false, "strongest_bragg_peak_of_the_cations": 0.152, "barriers_ev": {"electrons": 2.251, "holes": 1.536}, "r2scan_gap_at_one_k_point_ev": 1.948, "largest_force_left_ev_angstrom": 0.115, "structure_from_learned_potential": {"lattice_angstrom": [[9.567, 5.524, 0.0], [-9.567, 5.524, 0.0], [0.0, 0.0, 48.099]], "sites_fractional": [["Ga", 0.0063, 0.4992, 0.5819], ["Ga", 0.1663, 0.831, 0.5831], ["Ga", 0.9969, 0.9962, 0.5822], ["Ga", 0.1686, 0.329, 0.5826], ["Ga", 0.3335, 0.6644, 0.5839], ["Ga", 0.3275, 0.1606, 0.5834], ["Ga", 0.4985, 0.5022, 0.5827], ["Ga", 0.6695, 0.8309, 0.5822], ["Ga", 0.5005, 0.9992, 0.5842], ["Ga", 0.6754, 0.3318, 0.5828], ["Ga", 0.8287, 0.6589, 0.5827], ["Ga", 0.8323, 0.1548, 0.5846], ["N", 0.17, 0.6676, 0.5693], ["N", 0.3333, 0.9988, 0.5701], ["N", 0.165, 0.1624, 0.5689], ["N", 0.3311, 0.4981, 0.5691], ["N", 0.5012, 0.8325, 0.5712], ["N", 0.502, 0.3311, 0.5727], ["N", 0.6667, 0.6635, 0.5689], ["N", 0.8313, 0.9953, 0.5679], ["N", 0.6695, 0.1642, 0.5708], ["N", 0.8379, 0.4986, 0.5693], ["N", 0.9966, 0.8266, 0.5706], ["N", 0.9986, 0.3257, 0.5711], ["Ga", 0.1676, 0.6672, 0.5292], ["Ga", 0.3333, 0.9999, 0.5296], ["Ga", 0.1662, 0.1661, 0.529], ["Ga", 0.3328, 0.5001, 0.5291], ["Ga", 0.5001, 0.8332, 0.5299], ["Ga", 0.5001, 0.333, 0.5302], ["Ga", 0.6669, 0.6668, 0.5289], ["Ga", 0.8331, 0.9998, 0.5286], ["Ga", 0.6675, 0.1659, 0.5298], ["Ga", 0.8342, 0.5003, 0.529], ["Ga", 0.9995, 0.8325, 0.5296], ["Ga", 0.9995, 0.3313, 0.5298], ["N", 0.0, 0.5, 0.516], ["N", 0.1667, 0.8333, 0.516], ["N", 0.0, 0.0, 0.516], ["N", 0.1667, 0.3333, 0.516], ["N", 0.3333, 0.6667, 0.516], ["N", 0.3333, 0.1667, 0.516], ["N", 0.5, 0.5, 0.516], ["N", 0.6667, 0.8333, 0.516], ["N", 0.5, 0.0, 0.516], ["N", 0.6667, 0.3333, 0.516], ["N", 0.8333, 0.6667, 0.516], ["N", 0.8333, 0.1667, 0.516], ["Ga", 0.0, 0.5, 0.4753], ["Ga", 0.1667, 0.8333, 0.4753], ["Ga", 0.0, 0.0, 0.4753], ["Ga", 0.1667, 0.3333, 0.4753], ["Ga", 0.3333, 0.6667, 0.4753], ["Ga", 0.3333, 0.1667, 0.4753], ["Ga", 0.5, 0.5, 0.4753], ["Ga", 0.6667, 0.8333, 0.4753], ["Ga", 0.5, 0.0, 0.4753], ["Ga", 0.6667, 0.3333, 0.4753], ["Ga", 0.8333, 0.6667, 0.4753], ["Ga", 0.8333, 0.1667, 0.4753], ["N", 0.1667, 0.6667, 0.462], ["N", 0.3333, 1.0, 0.462], ["N", 0.1667, 0.1667, 0.462], ["N", 0.3333, 0.5, 0.462], ["N", 0.5, 0.8333, 0.462], ["N", 0.5, 0.3333, 0.462], ["N", 0.6667, 0.6667, 0.462], ["N", 0.8333, 1.0, 0.462], ["N", 0.6667, 0.1667, 0.462], ["N", 0.8333, 0.5, 0.462], ["N", 0.0, 0.8333, 0.462], ["N", 1.0, 0.3333, 0.462], ["Ga", 0.1667, 0.6667, 0.4213], ["Ga", 0.3333, 1.0, 0.4213], ["Ga", 0.1667, 0.1667, 0.4213], ["Ga", 0.3333, 0.5, 0.4213], ["Ga", 0.5, 0.8333, 0.4213], ["Ga", 0.5, 0.3333, 0.4213], ["Ga", 0.6667, 0.6667, 0.4213], ["Ga", 0.8333, 1.0, 0.4213], ["Ga", 0.6667, 0.1667, 0.4213], ["Ga", 0.8333, 0.5, 0.4213], ["Ga", 0.0, 0.8333, 0.4213], ["Ga", 1.0, 0.3333, 0.4213], ["N", 0.0, 0.5, 0.408], ["N", 0.1667, 0.8333, 0.408], ["N", 0.0, 0.0, 0.408], ["N", 0.1667, 0.3333, 0.408], ["N", 0.3333, 0.6667, 0.408], ["N", 0.3333, 0.1667, 0.408], ["N", 0.5, 0.5, 0.408], ["N", 0.6667, 0.8333, 0.408], ["N", 0.5, 0.0, 0.408], ["N", 0.6667, 0.3333, 0.408], ["N", 0.8333, 0.6667, 0.408], ["N", 0.8333, 0.1667, 0.408], ["Ga", 0.0, 0.5, 0.3673], ["Ga", 0.1667, 0.8333, 0.3673], ["Ga", 0.0, 0.0, 0.3673], ["Ga", 0.1667, 0.3333, 0.3673], ["Ga", 0.3333, 0.6667, 0.3673], ["Ga", 0.3333, 0.1667, 0.3673], ["Ga", 0.5, 0.5, 0.3673], ["Ga", 0.6667, 0.8333, 0.3673], ["Ga", 0.5, 0.0, 0.3673], ["Ga", 0.6667, 0.3333, 0.3673], ["Ga", 0.8333, 0.6667, 0.3673], ["Ga", 0.8333, 0.1667, 0.3673], ["N", 0.1667, 0.6667, 0.354], ["N", 0.3333, 1.0, 0.354], ["N", 0.1667, 0.1667, 0.354], ["N", 0.3333, 0.5, 0.354], ["N", 0.5, 0.8333, 0.354], ["N", 0.5, 0.3333, 0.354], ["N", 0.6667, 0.6667, 0.354], ["N", 0.8333, 1.0, 0.354], ["N", 0.6667, 0.1667, 0.354], ["N", 0.8333, 0.5, 0.354], ["N", 0.0, 0.8333, 0.354], ["N", 1.0, 0.3333, 0.354], ["H", 0.3333, 1.0, 0.3328], ["H", 0.1667, 0.1667, 0.3328], ["H", 0.3333, 0.5, 0.3328], ["H", 0.5, 0.8333, 0.3328], ["H", 0.6667, 0.6667, 0.3328], ["H", 0.6667, 0.1667, 0.3328], ["H", 0.8333, 0.5, 0.3328], ["H", 0.0, 0.8333, 0.3328], ["H", 1.0, 0.3333, 0.3328], ["Ga", 0.9998, 0.5005, 0.9993], ["Ga", 0.1672, 0.8383, 0.0005], ["Ga", 0.0038, 0.9961, 0.9996], ["Ga", 0.1632, 0.3314, 0.0022], ["Ga", 0.3302, 0.6666, 0.0032], ["Ga", 0.3314, 0.1747, 0.9992], ["Ga", 0.5022, 0.499, 0.0032], ["Ga", 0.6601, 0.8247, 0.9987], ["Ga", 0.4926, 0.9988, 0.0012], ["Ga", 0.6653, 0.3298, 0.9997], ["Ga", 0.8386, 0.6648, 0.0004], ["Ga", 0.824, 0.1553, 0.9976], ["N", 0.1646, 0.6677, 0.014], ["N", 0.3298, 0.007, 0.0132], ["N", 0.1636, 0.1672, 0.0142], ["N", 0.3322, 0.4985, 0.0149], ["N", 0.4987, 0.8343, 0.0138], ["N", 0.5013, 0.3334, 0.0142], ["N", 0.6696, 0.665, 0.0134], ["N", 0.8308, 0.9927, 0.0109], ["N", 0.6643, 0.1607, 0.0131], ["N", 0.8329, 0.4942, 0.0135], ["N", 0.0014, 0.8315, 0.015], ["N", 0.9923, 0.3271, 0.0112], ["Ga", 0.1657, 0.6669, 0.0543], ["Ga", 0.3324, 0.0012, 0.054], ["Ga", 0.1665, 0.1661, 0.0542], ["Ga", 0.3333, 0.4996, 0.055], ["Ga", 0.5008, 0.8341, 0.0543], ["Ga", 0.5004, 0.3327, 0.0544], ["Ga", 0.668, 0.667, 0.0541], ["Ga", 0.8333, 0.9991, 0.0529], ["Ga", 0.6669, 0.1663, 0.0537], ["Ga", 0.8332, 0.4992, 0.0537], ["Ga", 0.0004, 0.8331, 0.0545], ["Ga", 0.9981, 0.3324, 0.0534], ["N", 0.0, 0.5, 0.0673], ["N", 0.1667, 0.8333, 0.0673], ["N", 0.0, 0.0, 0.0673], ["N", 0.1667, 0.3333, 0.0673], ["N", 0.3333, 0.6667, 0.0673], ["N", 0.3333, 0.1667, 0.0673], ["N", 0.5, 0.5, 0.0673], ["N", 0.6667, 0.8333, 0.0673], ["N", 0.5, 0.0, 0.0673], ["N", 0.6667, 0.3333, 0.0673], ["N", 0.8333, 0.6667, 0.0673], ["N", 0.8333, 0.1667, 0.0673], ["Ga", 0.0, 0.5, 0.108], ["Ga", 0.1667, 0.8333, 0.108], ["Ga", 0.0, 0.0, 0.108], ["Ga", 0.1667, 0.3333, 0.108], ["Ga", 0.3333, 0.6667, 0.108], ["Ga", 0.3333, 0.1667, 0.108], ["Ga", 0.5, 0.5, 0.108], ["Ga", 0.6667, 0.8333, 0.108], ["Ga", 0.5, 0.0, 0.108], ["Ga", 0.6667, 0.3333, 0.108], ["Ga", 0.8333, 0.6667, 0.108], ["Ga", 0.8333, 0.1667, 0.108], ["N", 0.1667, 0.6667, 0.1213], ["N", 0.3333, 1.0, 0.1213], ["N", 0.1667, 0.1667, 0.1213], ["N", 0.3333, 0.5, 0.1213], ["N", 0.5, 0.8333, 0.1213], ["N", 0.5, 0.3333, 0.1213], ["N", 0.6667, 0.6667, 0.1213], ["N", 0.8333, 1.0, 0.1213], ["N", 0.6667, 0.1667, 0.1213], ["N", 0.8333, 0.5, 0.1213], ["N", 0.0, 0.8333, 0.1213], ["N", 1.0, 0.3333, 0.1213], ["Ga", 0.1667, 0.6667, 0.162], ["Ga", 0.3333, 1.0, 0.162], ["Ga", 0.1667, 0.1667, 0.162], ["Ga", 0.3333, 0.5, 0.162], ["Ga", 0.5, 0.8333, 0.162], ["Ga", 0.5, 0.3333, 0.162], ["Ga", 0.6667, 0.6667, 0.162], ["Ga", 0.8333, 1.0, 0.162], ["Ga", 0.6667, 0.1667, 0.162], ["Ga", 0.8333, 0.5, 0.162], ["Ga", 0.0, 0.8333, 0.162], ["Ga", 1.0, 0.3333, 0.162], ["N", 0.0, 0.5, 0.1753], ["N", 0.1667, 0.8333, 0.1753], ["N", 0.0, 0.0, 0.1753], ["N", 0.1667, 0.3333, 0.1753], ["N", 0.3333, 0.6667, 0.1753], ["N", 0.3333, 0.1667, 0.1753], ["N", 0.5, 0.5, 0.1753], ["N", 0.6667, 0.8333, 0.1753], ["N", 0.5, 0.0, 0.1753], ["N", 0.6667, 0.3333, 0.1753], ["N", 0.8333, 0.6667, 0.1753], ["N", 0.8333, 0.1667, 0.1753], ["Ga", 0.0, 0.5, 0.216], ["Ga", 0.1667, 0.8333, 0.216], ["Ga", 0.0, 0.0, 0.216], ["Ga", 0.1667, 0.3333, 0.216], ["Ga", 0.3333, 0.6667, 0.216], ["Ga", 0.3333, 0.1667, 0.216], ["Ga", 0.5, 0.5, 0.216], ["Ga", 0.6667, 0.8333, 0.216], ["Ga", 0.5, 0.0, 0.216], ["Ga", 0.6667, 0.3333, 0.216], ["Ga", 0.8333, 0.6667, 0.216], ["Ga", 0.8333, 0.1667, 0.216], ["N", 0.1667, 0.6667, 0.2293], ["N", 0.3333, 1.0, 0.2293], ["N", 0.1667, 0.1667, 0.2293], ["N", 0.3333, 0.5, 0.2293], ["N", 0.5, 0.8333, 0.2293], ["N", 0.5, 0.3333, 0.2293], ["N", 0.6667, 0.6667, 0.2293], ["N", 0.8333, 1.0, 0.2293], ["N", 0.6667, 0.1667, 0.2293], ["N", 0.8333, 0.5, 0.2293], ["N", 0.0, 0.8333, 0.2293], ["N", 1.0, 0.3333, 0.2293], ["H", 0.3333, 1.0, 0.2505], ["H", 0.1667, 0.1667, 0.2505], ["H", 0.3333, 0.5, 0.2505], ["H", 0.5, 0.8333, 0.2505], ["H", 0.6667, 0.6667, 0.2505], ["H", 0.6667, 0.1667, 0.2505], ["H", 0.8333, 0.5, 0.2505], ["H", 0.0, 0.8333, 0.2505], ["H", 1.0, 0.3333, 0.2505], ["O", 0.0103, 0.8834, 0.9218], ["B", 0.2704, 0.2578, 0.6333], ["Ga", 0.6967, 0.543, 0.7874], ["Ga", 0.5345, 0.6588, 0.7053], ["O", 0.5758, 0.0547, 0.9117], ["O", 0.4603, 0.2682, 0.709], ["O", 0.6191, 0.1622, 0.7345], ["B", 0.1867, 0.5094, 0.6942], ["B", 0.5145, 0.0596, 0.6481], ["O", 0.276, 0.1457, 0.6218], ["O", 0.1588, 0.3836, 0.7068], ["O", 0.6244, 0.475, 0.7517], ["O", 0.4886, 0.0275, 0.621], ["O", 0.8892, 0.2973, 0.6703], ["B", 0.1511, 0.4049, 0.7962], ["Ga", 0.6467, 0.1761, 0.9426], ["B", 0.7329, 0.5896, 0.7337], ["O", 0.8928, 0.995, 0.946], ["O", 0.4565, 0.9931, 0.9632], ["B", 0.3382, 0.8957, 0.949], ["Ga", 0.9159, 0.4314, 0.7902], ["O", 0.3099, 0.8224, 0.8401], ["Ga", 0.2455, 0.9669, 0.6481], ["O", 0.2027, 0.6138, 0.7108], ["O", 0.0662, 0.4296, 0.9075], ["O", 0.4812, 0.6476, 0.8427], ["O", 0.205, 0.8232, 0.9617], ["O", 0.2115, 0.5732, 0.8696], ["Ga", 0.1002, 0.0833, 0.7477], ["B", 0.9923, 0.9528, 0.943], ["O", 0.1013, 0.4922, 0.7898], ["Ga", 0.4167, 0.1066, 0.7289], ["Ga", 0.6612, 0.6757, 0.6414], ["B", 0.9159, 0.1971, 0.8084], ["O", 0.9742, 0.6256, 0.9106], ["Ga", 0.1783, 0.4999, 0.9432], ["B", 0.7048, 0.4648, 0.6332], ["O", 0.6534, 0.9242, 0.7581], ["O", 0.8102, 0.3508, 0.7593], ["O", 0.3738, 0.1974, 0.8119], ["O", 0.5936, 0.7526, 0.9634], ["O", 0.8469, 0.651, 0.7561], ["O", 0.0712, 0.7081, 0.8311], ["O", 0.2981, 0.9129, 0.7954], ["B", 0.9558, 0.7823, 0.7615], ["O", 0.9077, 0.9502, 0.7029], ["O", 0.5417, 0.4374, 0.8115], ["Ga", 0.891, 0.6049, 0.8426], ["O", 0.1668, 0.8255, 0.6213], ["O", 0.2093, 0.5264, 0.6659], ["O", 0.2009, 0.0305, 0.724], ["Ga", 0.4743, 0.2905, 0.6714], ["Ga", 0.4463, 0.3628, 0.7401], ["B", 0.2549, 0.3858, 0.7238], ["B", 0.8844, 0.0504, 0.7159], ["O", 0.4306, 0.1114, 0.6602], ["O", 0.1599, 0.8464, 0.873], ["Ga", 0.4614, 0.562, 0.8111], ["O", 0.6412, 0.6788, 0.7895], ["O", 0.9638, 0.121, 0.7375], ["B", 0.1855, 0.9092, 0.7838], ["O", 0.302, 0.5476, 0.9138], ["Ga", 0.7272, 0.8102, 0.7613], ["O", 0.7658, 0.2753, 0.9114], ["B", 0.3357, 0.154, 0.7861], ["O", 0.8129, 0.0961, 0.6215], ["O", 0.0557, 0.2607, 0.8015], ["O", 0.3454, 0.2566, 0.9645], ["O", 0.7612, 0.5964, 0.6208], ["O", 0.488, 0.878, 0.8089], ["O", 0.8273, 0.5224, 0.8071], ["Ga", 0.9085, 0.4233, 0.6464], ["O", 0.6468, 0.3086, 0.9629], ["O", 0.2202, 0.3359, 0.6202], ["O", 0.8597, 0.445, 0.8624], ["O", 0.7648, 0.5486, 0.7094], ["O", 0.8755, 0.6723, 0.9643], ["O", 0.0442, 0.5287, 0.961], ["B", 0.8416, 0.9813, 0.6277], ["O", 0.1438, 0.9862, 0.6754], ["O", 0.7765, 0.1194, 0.9583], ["O", 0.0405, 0.5075, 0.6193], ["O", 0.8649, 0.2858, 0.8173], ["B", 0.3663, 0.8711, 0.8139], ["O", 0.6829, 0.6965, 0.7292], ["O", 0.7267, 0.1368, 0.8686], ["O", 0.968, 0.9947, 0.619], ["Ga", 0.909, 0.667, 0.6879], ["O", 0.732, 0.3647, 0.6221], ["Ga", 0.7816, 0.1153, 0.6663], ["O", 0.4852, 0.848, 0.8857], ["B", 0.7284, 0.1377, 0.897], ["O", 0.7135, 0.8395, 0.6202], ["B", 0.17, 0.7905, 0.8492], ["B", 0.128, 0.9359, 0.7019], ["B", 0.1985, 0.5183, 0.8948], ["B", 0.8265, 0.0625, 0.9367], ["O", 0.505, 0.8052, 0.707], ["B", 0.3299, 0.366, 0.9604], ["Ga", 0.6489, 0.0058, 0.7927], ["O", 0.0764, 0.7957, 0.7724], ["Ga", 0.5986, 0.983, 0.7254], ["Ga", 0.9099, 0.4434, 0.8988], ["O", 0.3446, 0.6477, 0.9643], ["O", 0.7738, 0.0628, 0.7062], ["O", 0.9289, 0.8911, 0.7612], ["O", 0.0758, 0.9856, 0.9661], ["O", 0.5957, 0.0404, 0.6659], ["O", 0.3473, 0.8644, 0.9223], ["O", 0.1955, 0.0432, 0.7807], ["B", 0.506, 0.3031, 0.8207], ["O", 0.4529, 0.5037, 0.9616], ["O", 0.8254, 0.0592, 0.8051], ["Ga", 0.3279, 0.7901, 0.7], ["O", 0.4175, 0.2046, 0.7627], ["Ga", 0.1747, 0.6708, 0.6418], ["O", 0.5844, 0.2725, 0.8364], ["O", 0.6324, 0.4414, 0.6569], ["O", 0.8237, 0.7661, 0.6686], ["O", 0.2436, 0.2842, 0.7422], ["O", 0.5001, 0.5469, 0.6195], ["O", 0.8402, 0.9838, 0.659], ["Ga", 0.7424, 0.2718, 0.8463], ["B", 0.4681, 0.9184, 0.9058], ["O", 0.291, 0.4477, 0.7959], ["O", 0.8056, 0.0778, 0.9099], ["Ga", 0.3505, 0.5242, 0.6429], ["Ga", 0.3874, 0.7149, 0.8603], ["O", 0.198, 0.3569, 0.962], ["O", 0.0477, 0.8004, 0.7094], ["O", 0.2802, 0.8237, 0.666], ["O", 0.9795, 0.5993, 0.662], ["Ga", 0.0203, 0.6829, 0.9463], ["B", 0.6902, 0.2262, 0.7596], ["Ga", 0.9878, 0.7846, 0.8899], ["O", 0.6299, 0.154, 0.7836], ["B", 0.8619, 0.8991, 0.6768], ["O", 0.5181, 0.6238, 0.6681], ["O", 0.8481, 0.7064, 0.8651], ["O", 0.3334, 0.3184, 0.658], ["B", 0.4668, 0.642, 0.9605], ["O", 0.3983, 0.4917, 0.723], ["O", 0.3229, 0.6582, 0.6221], ["O", 0.398, 0.937, 0.7246]]}, "structure_after_r2scan": {"lattice_angstrom": [[9.567, 5.524, 0.0], [-9.567, 5.524, 0.0], [0.0, 0.0, 48.099]], "sites_fractional": [["Ga", 0.0066, 0.5028, 0.582], ["Ga", 0.1662, 0.834, 0.5833], ["Ga", 0.9968, 0.9987, 0.5824], ["Ga", 0.1682, 0.3316, 0.5825], ["Ga", 0.3334, 0.6673, 0.584], ["Ga", 0.3276, 0.1634, 0.5838], ["Ga", 0.4982, 0.5055, 0.5829], ["Ga", 0.6692, 0.8332, 0.5823], ["Ga", 0.5003, 0.003, 0.5845], ["Ga", 0.6749, 0.3343, 0.5833], ["Ga", 0.8286, 0.6615, 0.5828], ["Ga", 0.8321, 0.1577, 0.5843], ["N", 0.1703, 0.6707, 0.5692], ["N", 0.333, 0.0015, 0.5701], ["N", 0.1651, 0.1648, 0.569], ["N", 0.3311, 0.5009, 0.5691], ["N", 0.5014, 0.8361, 0.5713], ["N", 0.5019, 0.3339, 0.5728], ["N", 0.6667, 0.666, 0.5689], ["N", 0.8313, 0.9976, 0.5678], ["N", 0.6694, 0.1671, 0.5708], ["N", 0.8372, 0.5007, 0.5695], ["N", 0.9964, 0.8292, 0.5707], ["N", 0.9986, 0.3291, 0.5711], ["Ga", 0.1678, 0.6678, 0.5292], ["Ga", 0.3333, 0.0002, 0.5297], ["Ga", 0.1662, 0.1664, 0.5291], ["Ga", 0.3329, 0.5005, 0.5292], ["Ga", 0.5001, 0.8338, 0.5301], ["Ga", 0.5001, 0.3333, 0.5303], ["Ga", 0.667, 0.6671, 0.529], ["Ga", 0.8331, 0.9999, 0.5286], ["Ga", 0.6673, 0.1663, 0.5299], ["Ga", 0.8341, 0.5006, 0.5291], ["Ga", 0.9994, 0.8327, 0.5297], ["Ga", 0.9995, 0.3319, 0.5299], ["N", 0.0, 0.5, 0.516], ["N", 0.1667, 0.8333, 0.516], ["N", 0.0, 0.0, 0.516], ["N", 0.1667, 0.3333, 0.516], ["N", 0.3333, 0.6667, 0.516], ["N", 0.3333, 0.1667, 0.516], ["N", 0.5, 0.5, 0.516], ["N", 0.6667, 0.8333, 0.516], ["N", 0.5, 0.0, 0.516], ["N", 0.6667, 0.3333, 0.516], ["N", 0.8333, 0.6667, 0.516], ["N", 0.8333, 0.1667, 0.516], ["Ga", 0.0, 0.5, 0.4753], ["Ga", 0.1667, 0.8333, 0.4753], ["Ga", 0.0, 0.0, 0.4753], ["Ga", 0.1667, 0.3333, 0.4753], ["Ga", 0.3333, 0.6667, 0.4753], ["Ga", 0.3333, 0.1667, 0.4753], ["Ga", 0.5, 0.5, 0.4753], ["Ga", 0.6667, 0.8333, 0.4753], ["Ga", 0.5, 0.0, 0.4753], ["Ga", 0.6667, 0.3333, 0.4753], ["Ga", 0.8333, 0.6667, 0.4753], ["Ga", 0.8333, 0.1667, 0.4753], ["N", 0.1667, 0.6667, 0.462], ["N", 0.3333, 1.0, 0.462], ["N", 0.1667, 0.1667, 0.462], ["N", 0.3333, 0.5, 0.462], ["N", 0.5, 0.8333, 0.462], ["N", 0.5, 0.3333, 0.462], ["N", 0.6667, 0.6667, 0.462], ["N", 0.8333, 1.0, 0.462], ["N", 0.6667, 0.1667, 0.462], ["N", 0.8333, 0.5, 0.462], ["N", 0.0, 0.8333, 0.462], ["N", 1.0, 0.3333, 0.462], ["Ga", 0.1667, 0.6667, 0.4213], ["Ga", 0.3333, 1.0, 0.4213], ["Ga", 0.1667, 0.1667, 0.4213], ["Ga", 0.3333, 0.5, 0.4213], ["Ga", 0.5, 0.8333, 0.4213], ["Ga", 0.5, 0.3333, 0.4213], ["Ga", 0.6667, 0.6667, 0.4213], ["Ga", 0.8333, 1.0, 0.4213], ["Ga", 0.6667, 0.1667, 0.4213], ["Ga", 0.8333, 0.5, 0.4213], ["Ga", 0.0, 0.8333, 0.4213], ["Ga", 1.0, 0.3333, 0.4213], ["N", 0.0, 0.5, 0.408], ["N", 0.1667, 0.8333, 0.408], ["N", 0.0, 0.0, 0.408], ["N", 0.1667, 0.3333, 0.408], ["N", 0.3333, 0.6667, 0.408], ["N", 0.3333, 0.1667, 0.408], ["N", 0.5, 0.5, 0.408], ["N", 0.6667, 0.8333, 0.408], ["N", 0.5, 0.0, 0.408], ["N", 0.6667, 0.3333, 0.408], ["N", 0.8333, 0.6667, 0.408], ["N", 0.8333, 0.1667, 0.408], ["Ga", 0.0, 0.5, 0.3673], ["Ga", 0.1667, 0.8333, 0.3673], ["Ga", 0.0, 0.0, 0.3673], ["Ga", 0.1667, 0.3333, 0.3673], ["Ga", 0.3333, 0.6667, 0.3673], ["Ga", 0.3333, 0.1667, 0.3673], ["Ga", 0.5, 0.5, 0.3673], ["Ga", 0.6667, 0.8333, 0.3673], ["Ga", 0.5, 0.0, 0.3673], ["Ga", 0.6667, 0.3333, 0.3673], ["Ga", 0.8333, 0.6667, 0.3673], ["Ga", 0.8333, 0.1667, 0.3673], ["N", 0.1667, 0.6667, 0.354], ["N", 0.3333, 1.0, 0.354], ["N", 0.1667, 0.1667, 0.354], ["N", 0.3333, 0.5, 0.354], ["N", 0.5, 0.8333, 0.354], ["N", 0.5, 0.3333, 0.354], ["N", 0.6667, 0.6667, 0.354], ["N", 0.8333, 1.0, 0.354], ["N", 0.6667, 0.1667, 0.354], ["N", 0.8333, 0.5, 0.354], ["N", 0.0, 0.8333, 0.354], ["N", 1.0, 0.3333, 0.354], ["H", 0.3333, 1.0, 0.3328], ["H", 0.1667, 0.1667, 0.3328], ["H", 0.3333, 0.5, 0.3328], ["H", 0.5, 0.8333, 0.3328], ["H", 0.6667, 0.6667, 0.3328], ["H", 0.6667, 0.1667, 0.3328], ["H", 0.8333, 0.5, 0.3328], ["H", 0.0, 0.8333, 0.3328], ["H", 1.0, 0.3333, 0.3328], ["Ga", 0.0019, 0.5024, 0.9991], ["Ga", 0.1696, 0.8407, 1.0], ["Ga", 0.005, 0.9977, 0.999], ["Ga", 0.1646, 0.333, 0.0018], ["Ga", 0.3319, 0.6683, 0.0028], ["Ga", 0.3325, 0.176, 0.9991], ["Ga", 0.5038, 0.5004, 0.0028], ["Ga", 0.6614, 0.8266, 0.9987], ["Ga", 0.4946, 0.001, 0.0008], ["Ga", 0.6665, 0.3324, 0.9999], ["Ga", 0.8411, 0.6674, 0.9999], ["Ga", 0.8258, 0.1588, 0.9974], ["N", 0.1666, 0.6698, 0.0137], ["N", 0.3315, 0.0087, 0.0132], ["N", 0.1645, 0.1687, 0.0139], ["N", 0.3336, 0.4999, 0.0147], ["N", 0.5, 0.836, 0.0137], ["N", 0.5021, 0.3352, 0.0143], ["N", 0.6713, 0.6663, 0.0132], ["N", 0.832, 0.9951, 0.0106], ["N", 0.6657, 0.163, 0.013], ["N", 0.8353, 0.4967, 0.0134], ["N", 0.0038, 0.8341, 0.0148], ["N", 0.9945, 0.3294, 0.0112], ["Ga", 0.166, 0.6673, 0.0541], ["Ga", 0.3324, 0.0013, 0.0538], ["Ga", 0.1665, 0.1663, 0.0541], ["Ga", 0.3333, 0.4997, 0.0549], ["Ga", 0.5008, 0.8344, 0.0541], ["Ga", 0.5003, 0.333, 0.0544], ["Ga", 0.6683, 0.6671, 0.0539], ["Ga", 0.8334, 0.9994, 0.0527], ["Ga", 0.6669, 0.1664, 0.0536], ["Ga", 0.8335, 0.4996, 0.0536], ["Ga", 0.0007, 0.8334, 0.0543], ["Ga", 0.9984, 0.3326, 0.0533], ["N", 0.0, 0.5, 0.0673], ["N", 0.1667, 0.8333, 0.0673], ["N", 0.0, 0.0, 0.0673], ["N", 0.1667, 0.3333, 0.0673], ["N", 0.3333, 0.6667, 0.0673], ["N", 0.3333, 0.1667, 0.0673], ["N", 0.5, 0.5, 0.0673], ["N", 0.6667, 0.8333, 0.0673], ["N", 0.5, 0.0, 0.0673], ["N", 0.6667, 0.3333, 0.0673], ["N", 0.8333, 0.6667, 0.0673], ["N", 0.8333, 0.1667, 0.0673], ["Ga", 0.0, 0.5, 0.108], ["Ga", 0.1667, 0.8333, 0.108], ["Ga", 0.0, 0.0, 0.108], ["Ga", 0.1667, 0.3333, 0.108], ["Ga", 0.3333, 0.6667, 0.108], ["Ga", 0.3333, 0.1667, 0.108], ["Ga", 0.5, 0.5, 0.108], ["Ga", 0.6667, 0.8333, 0.108], ["Ga", 0.5, 0.0, 0.108], ["Ga", 0.6667, 0.3333, 0.108], ["Ga", 0.8333, 0.6667, 0.108], ["Ga", 0.8333, 0.1667, 0.108], ["N", 0.1667, 0.6667, 0.1213], ["N", 0.3333, 1.0, 0.1213], ["N", 0.1667, 0.1667, 0.1213], ["N", 0.3333, 0.5, 0.1213], ["N", 0.5, 0.8333, 0.1213], ["N", 0.5, 0.3333, 0.1213], ["N", 0.6667, 0.6667, 0.1213], ["N", 0.8333, 1.0, 0.1213], ["N", 0.6667, 0.1667, 0.1213], ["N", 0.8333, 0.5, 0.1213], ["N", 0.0, 0.8333, 0.1213], ["N", 1.0, 0.3333, 0.1213], ["Ga", 0.1667, 0.6667, 0.162], ["Ga", 0.3333, 1.0, 0.162], ["Ga", 0.1667, 0.1667, 0.162], ["Ga", 0.3333, 0.5, 0.162], ["Ga", 0.5, 0.8333, 0.162], ["Ga", 0.5, 0.3333, 0.162], ["Ga", 0.6667, 0.6667, 0.162], ["Ga", 0.8333, 1.0, 0.162], ["Ga", 0.6667, 0.1667, 0.162], ["Ga", 0.8333, 0.5, 0.162], ["Ga", 0.0, 0.8333, 0.162], ["Ga", 1.0, 0.3333, 0.162], ["N", 0.0, 0.5, 0.1753], ["N", 0.1667, 0.8333, 0.1753], ["N", 0.0, 0.0, 0.1753], ["N", 0.1667, 0.3333, 0.1753], ["N", 0.3333, 0.6667, 0.1753], ["N", 0.3333, 0.1667, 0.1753], ["N", 0.5, 0.5, 0.1753], ["N", 0.6667, 0.8333, 0.1753], ["N", 0.5, 0.0, 0.1753], ["N", 0.6667, 0.3333, 0.1753], ["N", 0.8333, 0.6667, 0.1753], ["N", 0.8333, 0.1667, 0.1753], ["Ga", 0.0, 0.5, 0.216], ["Ga", 0.1667, 0.8333, 0.216], ["Ga", 0.0, 0.0, 0.216], ["Ga", 0.1667, 0.3333, 0.216], ["Ga", 0.3333, 0.6667, 0.216], ["Ga", 0.3333, 0.1667, 0.216], ["Ga", 0.5, 0.5, 0.216], ["Ga", 0.6667, 0.8333, 0.216], ["Ga", 0.5, 0.0, 0.216], ["Ga", 0.6667, 0.3333, 0.216], ["Ga", 0.8333, 0.6667, 0.216], ["Ga", 0.8333, 0.1667, 0.216], ["N", 0.1667, 0.6667, 0.2293], ["N", 0.3333, 1.0, 0.2293], ["N", 0.1667, 0.1667, 0.2293], ["N", 0.3333, 0.5, 0.2293], ["N", 0.5, 0.8333, 0.2293], ["N", 0.5, 0.3333, 0.2293], ["N", 0.6667, 0.6667, 0.2293], ["N", 0.8333, 1.0, 0.2293], ["N", 0.6667, 0.1667, 0.2293], ["N", 0.8333, 0.5, 0.2293], ["N", 0.0, 0.8333, 0.2293], ["N", 1.0, 0.3333, 0.2293], ["H", 0.3333, 1.0, 0.2505], ["H", 0.1667, 0.1667, 0.2505], ["H", 0.3333, 0.5, 0.2505], ["H", 0.5, 0.8333, 0.2505], ["H", 0.6667, 0.6667, 0.2505], ["H", 0.6667, 0.1667, 0.2505], ["H", 0.8333, 0.5, 0.2505], ["H", 0.0, 0.8333, 0.2505], ["H", 1.0, 0.3333, 0.2505], ["O", 0.0107, 0.9163, 0.9183], ["B", 0.268, 0.2657, 0.6333], ["Ga", 0.7001, 0.5602, 0.7874], ["Ga", 0.5326, 0.6722, 0.7054], ["O", 0.5837, 0.0771, 0.911], ["O", 0.4586, 0.2849, 0.7092], ["O", 0.6228, 0.1813, 0.7337], ["B", 0.1859, 0.5235, 0.6947], ["B", 0.5151, 0.0751, 0.6478], ["O", 0.2752, 0.1539, 0.622], ["O", 0.1566, 0.3978, 0.7074], ["O", 0.6236, 0.4904, 0.752], ["O", 0.4858, 0.0433, 0.6207], ["O", 0.8995, 0.3058, 0.6689], ["B", 0.161, 0.4327, 0.7935], ["Ga", 0.6565, 0.198, 0.9415], ["B", 0.7317, 0.6039, 0.7338], ["O", 0.9083, 0.027, 0.9471], ["O", 0.4617, 0.9996, 0.963], ["B", 0.3452, 0.9055, 0.9484], ["Ga", 0.9247, 0.4575, 0.7882], ["O", 0.3199, 0.8457, 0.8394], ["Ga", 0.2458, 0.9763, 0.6484], ["O", 0.203, 0.6288, 0.7112], ["O", 0.0754, 0.4493, 0.9064], ["O", 0.4891, 0.6704, 0.8415], ["O", 0.2112, 0.8281, 0.9611], ["O", 0.2235, 0.5983, 0.8696], ["Ga", 0.0993, 0.0984, 0.7476], ["B", 0.9986, 0.973, 0.9418], ["O", 0.1101, 0.519, 0.787], ["Ga", 0.4197, 0.1245, 0.7288], ["Ga", 0.6593, 0.6797, 0.6418], ["B", 0.9274, 0.2246, 0.8063], ["O", 0.9859, 0.6465, 0.9102], ["Ga", 0.1831, 0.5028, 0.9422], ["B", 0.705, 0.4721, 0.6332], ["O", 0.657, 0.9427, 0.7574], ["O", 0.8157, 0.3752, 0.7578], ["O", 0.3779, 0.2137, 0.8119], ["O", 0.5963, 0.755, 0.9633], ["O", 0.8473, 0.667, 0.7558], ["O", 0.0814, 0.7307, 0.8302], ["O", 0.3025, 0.9293, 0.7942], ["B", 0.9571, 0.7982, 0.7613], ["O", 0.9055, 0.9604, 0.7028], ["O", 0.5448, 0.4545, 0.8112], ["Ga", 0.9012, 0.628, 0.8417], ["O", 0.1684, 0.8346, 0.6214], ["O", 0.21, 0.5394, 0.6663], ["O", 0.1995, 0.0446, 0.724], ["Ga", 0.4733, 0.3029, 0.6717], ["Ga", 0.4449, 0.3785, 0.7406], ["B", 0.2529, 0.4001, 0.7243], ["B", 0.8837, 0.063, 0.7153], ["O", 0.4306, 0.1242, 0.6606], ["O", 0.1703, 0.8676, 0.8725], ["Ga", 0.4686, 0.584, 0.8101], ["O", 0.6463, 0.6978, 0.7892], ["O", 0.9629, 0.1347, 0.7368], ["B", 0.1877, 0.925, 0.7835], ["O", 0.3103, 0.5571, 0.9132], ["Ga", 0.7295, 0.8275, 0.7607], ["O", 0.7778, 0.2984, 0.9111], ["B", 0.3372, 0.1688, 0.7862], ["O", 0.8104, 0.099, 0.621], ["O", 0.0665, 0.2881, 0.7987], ["O", 0.3465, 0.2582, 0.9645], ["O", 0.762, 0.6032, 0.6208], ["O", 0.4987, 0.9047, 0.8081], ["O", 0.8355, 0.5451, 0.8064], ["Ga", 0.9113, 0.4351, 0.6469], ["O", 0.6479, 0.3208, 0.963], ["O", 0.2163, 0.3418, 0.6202], ["O", 0.8702, 0.4673, 0.8613], ["O", 0.7621, 0.5603, 0.7096], ["O", 0.8842, 0.6779, 0.964], ["O", 0.0481, 0.5296, 0.9608], ["B", 0.8396, 0.9848, 0.6276], ["O", 0.1437, 0.9967, 0.6754], ["O", 0.7823, 0.1389, 0.9581], ["O", 0.0397, 0.5201, 0.6194], ["O", 0.8778, 0.3135, 0.8159], ["B", 0.375, 0.8939, 0.8129], ["O", 0.682, 0.7109, 0.729], ["O", 0.7411, 0.1628, 0.868], ["O", 0.9668, 0.9989, 0.619], ["Ga", 0.9094, 0.6774, 0.6886], ["O", 0.7314, 0.3708, 0.6226], ["Ga", 0.7834, 0.1254, 0.6652], ["O", 0.4977, 0.8728, 0.8846], ["B", 0.7404, 0.1613, 0.8964], ["O", 0.7125, 0.8429, 0.6202], ["B", 0.1802, 0.8128, 0.8484], ["B", 0.1272, 0.9487, 0.7021], ["B", 0.21, 0.5378, 0.8941], ["B", 0.8364, 0.0862, 0.9366], ["O", 0.506, 0.8205, 0.7067], ["B", 0.3321, 0.3679, 0.9601], ["Ga", 0.6587, 0.0307, 0.7914], ["O", 0.0778, 0.8114, 0.7722], ["Ga", 0.6004, 0.9999, 0.7247], ["Ga", 0.9207, 0.4654, 0.8974], ["O", 0.3471, 0.6497, 0.964], ["O", 0.7738, 0.0758, 0.7053], ["O", 0.9306, 0.9073, 0.7611], ["O", 0.074, 0.9846, 0.9654], ["O", 0.5988, 0.0569, 0.6651], ["O", 0.3556, 0.8812, 0.9213], ["O", 0.1966, 0.0586, 0.7811], ["B", 0.5112, 0.3203, 0.8202], ["O", 0.4552, 0.5057, 0.9614], ["O", 0.8365, 0.0866, 0.8032], ["Ga", 0.3282, 0.8046, 0.7005], ["O", 0.4178, 0.2189, 0.7626], ["Ga", 0.1777, 0.6813, 0.642], ["O", 0.5929, 0.2907, 0.8353], ["O", 0.6316, 0.4518, 0.6567], ["O", 0.8215, 0.7731, 0.669], ["O", 0.2417, 0.2984, 0.7427], ["O", 0.4988, 0.553, 0.6195], ["O", 0.8374, 0.9896, 0.6588], ["Ga", 0.7533, 0.2944, 0.8448], ["B", 0.4771, 0.9398, 0.905], ["O", 0.3015, 0.4767, 0.7933], ["O", 0.8147, 0.0992, 0.9098], ["Ga", 0.3499, 0.5315, 0.6434], ["Ga", 0.3982, 0.7398, 0.8595], ["O", 0.2004, 0.3597, 0.9615], ["O", 0.0477, 0.813, 0.7098], ["O", 0.2819, 0.8357, 0.666], ["O", 0.9795, 0.6085, 0.6628], ["Ga", 0.0282, 0.6842, 0.9466], ["B", 0.6968, 0.2494, 0.7584], ["Ga", 0.999, 0.8064, 0.8894], ["O", 0.6394, 0.1787, 0.7826], ["B", 0.8591, 0.9063, 0.6769], ["O", 0.5163, 0.6323, 0.6683], ["O", 0.8584, 0.7276, 0.8647], ["O", 0.3322, 0.3295, 0.6579], ["B", 0.4696, 0.6446, 0.9601], ["O", 0.3961, 0.506, 0.7232], ["O", 0.3229, 0.6648, 0.6221], ["O", 0.401, 0.9555, 0.7241]]}, "definitions": "The barrier for holes is the channel's valence edge less the insulator's, and that for electrons is the insulator's conduction edge less the channel's. By our own rule, the glass's valence edge passes over one filled level for every 20 anions, which in oxides usually puts it 0.2 to 0.7 eV under the highest, and with nitrogen can put it further. Its conduction edge passes over up to as many empty levels that are spread over fewer than ten atoms.", "run_times": ["r²SCAN and HSE06 on the channel's crystal (4 atoms): 11 s on 16 vCPUs (Intel Xeon).", "melt, quench and vibrations of the glass with PET-MAD, 6 runs (125 atoms): 2,624 to 2,868 s each on 4 vCPUs (AMD EPYC).", "r²SCAN relaxation of the glass in the DFT code, 6 runs (125 atoms): 252 to 735 s each on 16 vCPUs (AMD EPYC).", "levels of the glass in the DFT code, once with HSE06 and twice with dielectric-dependent PBE0, 6 runs (125 atoms): 274 to 539 s each on 16 vCPUs (AMD EPYC, Intel Xeon).", "melt and quench of the insulator on the channel with PET-MAD, 10 runs (312 atoms): 1,412 to 2,368 s each on 16 vCPUs (AMD EPYC).", "r²SCAN relaxation of the stack in the DFT code, 10 runs (402 atoms): 424 to 1,030 s each on 16 vCPUs (Intel Xeon)."]}